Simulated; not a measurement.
{"formula": "Li5RhO4", "space_group": "P2/m", "property": "orbital make-up of the electronic states", "method": {"name": "r²SCAN, with Löwdin's projections of the states", "program": "our DFT code", "known_error": "In our tests on 61 crystals, our DFT code and VASP agreed within 0.05 eV on a centre and 1 point on a share nine times in ten, but another choice of orbitals often changes a share by 10 to 60% of itself, and typically moves a centre by 0.1 eV, or by 0.3 for an early metal's d and 0.7 for a metal's p."}, "notes": ["Our DFT code projects the states on free atoms' orbitals, made orthogonal by Löwdin's method, and our own script averages over energy, so counts and shares are approximate.", "A shell's centre is the mean energy of the middle 80% of its filled states, over all its element's atoms, and its marks are the means around their 10% and 90% points. Its count includes its share of the bonds, so a formally empty shell has one too.", "What a shell has below the lowest energy that is counted, as in the 2s bands of N, O and F, is left out, so its count can be short.", "Energies are from the valence-band top, and states are counted down to −12 eV. A shell may have gaps between its marks, so its centre is a mean and needn't be a level. Weight in a distant band can pull a mark far out, and the centre too.", "The shares of the highest filled and the lowest empty state are means over any states that are degenerate with them. Those within 0.3 eV can differ, since a flatter band nearby can outweigh that state.", "The rest of the states lies in shells that aren't named, such as most elements' outer s, or in no orbital, as between the atoms. Most metals' empty p shells aren't projected on, so their neighbours' counts and shares take in part of that weight.", "The remaining notes are on the crystal's structure and ground state.", "In our tests on compounds of Rh, Ir, Pd, Pt or Au with oxygen or a halogen, the gap in r²SCAN was typically 30 to 50% narrower than HSE06's, which may itself be too wide."], "structure": {"cell": {"a": 4.956, "b": 3.153, "c": 5.341, "beta": 90.69}, "sites": [["Li", "1a", 0, 0, 0], ["Li", "2m", 0.3659, 0, 0.6766], ["Li", "2n", 0.3403, 0.5, 0.1562], ["Rh", "1f", 0, 0.5, 0.5], ["O", "2m", 0.2215, 0, 0.343], ["O", "2n", 0.2525, 0.5, 0.8205]], "relaxed_in": "r²SCAN", "starting_structure": "a calculated one from the Open Quantum Materials Database"}, "values": {"filled_shells": {"Rh 4d": {"electrons_per_atom": 7.4, "centre_eV": -2.55, "lower_mark_eV": -5.6, "upper_mark_eV": -0.4}, "O 2p": {"electrons_per_atom": 5.3, "centre_eV": -3.53, "lower_mark_eV": -5.5, "upper_mark_eV": -1.5}}, "shares_within_0.3_eV_of_the_valence_band_top_percent": {"Rh 4d": 60, "O 2p": 38, "the rest": 3}, "shares_within_0.3_eV_of_the_conduction_band_bottom_percent": {"Rh 4d": 60, "O 2p": 30, "the rest": 11}, "shares_of_the_highest_filled_state_percent": {"Rh 4d": 58, "O 2p": 40, "the rest": 2}, "shares_of_the_lowest_empty_state_percent": {"Rh 4d": 57, "O 2p": 22, "the rest": 21}}, "ground_state": {"method": "r²SCAN", "program": "our DFT code", "energy_above_hull_meV_per_atom": 12, "magnetic_order": "none"}, "run_times": {"this_property": ["Our DFT code, r²SCAN single point with density of states (10 atoms, 200 k-points, 2,178-point k-mesh for the density of states): 12 s on 16 vCPUs (Intel Xeon)."]}}